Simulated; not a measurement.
{"formula": "C2H4CdN8O2", "space_group": "P-1", "property": "point defect", "of": {"defect": "N vacancy", "site": ["N", "2i", 0.2407, 0.8852, 0.9976]}, "method": {"name": "r²SCAN+rVV10 supercell at one k-point, searched from several starting structures in PBEsol, corrected for its size, and set against HSE06's band edges", "program": "VASP 6.6.1, with our DFT code for the band edges and the permittivity, and pydefect 0.10.1 for the correction", "known_error": "Seven anion vacancies' levels were 0.6 eV from measured ones on average; formation energies were 0.5 eV off for Schottky and Frenkel pairs, nearly all in halides, and a like calculation of neutral oxygen vacancies was 0.8 eV off."}, "notes": ["The remaining notes are on the crystal's structure and ground state.", "The gap in r²SCAN+rVV10 is typically 20 to 30% too narrow, by our tests."], "caution": "Some of these results are doubtful; see the notes after them.", "structure": {"cell": {"a": 6.518, "b": 8.926, "c": 13.06, "alpha": 75.16, "beta": 81.02, "gamma": 68.21}, "sites": [["Cd", "2i", 0.2316, 0.4733, 0.2798], ["Cd", "2i", 0.2362, 0.9959, 0.2104], ["C", "2i", 0.2355, 0.642, 0.0382], ["C", "2i", 0.2417, 0.4796, 0.0364], ["C", "2i", 0.2603, 0.9807, 0.4533], ["C", "2i", 0.2649, 0.8175, 0.4552], ["O", "2i", 0.1465, 0.4175, 0.6959], ["O", "2i", 0.1464, 0.9507, 0.7475], ["O", "2i", 0.3687, 0.1153, 0.812], ["O", "2i", 0.3789, 0.6167, 0.7525], ["N", "2i", 0.2204, 0.6863, 0.13], ["N", "2i", 0.2239, 0.3714, 0.1262], ["N", "2i", 0.2248, 0.8395, 0.1013], ["N", "2i", 0.2369, 0.2378, 0.0945], ["N", "2i", 0.2407, 0.8852, 0.9976], ["N", "2i", 0.2477, 0.1987, 0.4951], ["N", "2i", 0.2479, 0.7627, 0.9553], ["N", "2i", 0.249, 0.0456, 0.5362], ["N", "2i", 0.2557, 0.5755, 0.5], ["N", "2i", 0.2569, 0.2241, 0.3916], ["N", "2i", 0.2622, 0.2637, 0.9905], ["N", "2i", 0.2584, 0.6978, 0.5398], ["N", "2i", 0.266, 0.4158, 0.9514], ["N", "2i", 0.2608, 0.6196, 0.3966], ["N", "2i", 0.2642, 0.0895, 0.362], ["N", "2i", 0.2668, 0.7722, 0.3651], ["H", "2i", 0.1875, 0.9786, 0.67], ["H", "2i", 0.1994, 0.4282, 0.6209], ["H", "2i", 0.228, 0.3051, 0.7341], ["H", "2i", 0.2296, 0.8327, 0.7724], ["H", "2i", 0.315, 0.6276, 0.6864], ["H", "2i", 0.2901, 0.0453, 0.8019], ["H", "2i", 0.3269, 0.5397, 0.8087], ["H", "2i", 0.3243, 0.1335, 0.8847]], "relaxed_in": "r²SCAN+rVV10", "starting_structure": "a measured one from the Crystallography Open Database"}, "values": {"host_band_gap_eV": 4.85, "stable_charges": [1, 0, -1], "transition_levels": [{"charges": "+1/0", "above_valence_band_eV": 0.81, "below_conduction_band_eV": 4.03}, {"charges": "0/-1", "above_valence_band_eV": 3.02, "below_conduction_band_eV": 1.83}], "formation_energy_with_fermi_level_at_valence_band_top_eV": {"+1": 2.2, "0": 3.02, "-1": 6.03}, "formation_energy_with_fermi_level_in_mid_gap_eV": 3.02, "growth_for_these_energies": {"chemical_potentials_from_elements_at_0_K_eV": {"N": 0.0}, "in_equilibrium_with": ["the phases into which the crystal would decompose, in its place", "solid CdO from the Materials Project", "solid CdCO₃ from the Materials Project", "solid NH₄CH₂O₂N from the Materials Project"]}, "unpaired_electrons": {"+1": 0, "0": 1, "-1": 0}, "capture_of_a_carrier": {"charge_before": -1, "captures": "hole", "zero_phonon_line_eV": 3.02, "relaxation_energy_eV": 0.62, "mean_phonon_energy_meV": 119, "huang_rhys_factor": null, "classical_barrier_to_nonradiative_capture_eV": 2.31, "emission_peak_if_radiative_eV": 2.4, "emission_width_at_300_K_eV": 0.65}}, "ground_state": {"method": "r²SCAN+rVV10", "program": "our DFT code", "energy_above_hull_meV_per_atom": 214, "magnetic_order": "none"}, "notes_on_the_results": {"notes": ["Charges from +3 to −1 were calculated, in a supercell of 136 atoms whose images lie 8.9 Å apart. There, at one mean-value k-point, away from Γ, VASP relaxed 16 defect structures with PBEsol, and then, with r²SCAN+rVV10, the best at each charge that the defect held. A relaxation stops, often at its first step in the second functional, once it is predicted to gain under 4 meV more in the first or 8 meV in the second, and that gain is counted. One that runs out of steps may have up to 50 meV left. The size correction (after Kumagai and Oba) uses a static permittivity of 4.8 to 5.8 by axis. Of three sites it is on the one that is lowest at a charge of +1, by 0.59 and 0.60 eV in PBEsol. Its other charges were started only there, and on another site its levels may differ. Of the 16 sites that N has, only three were calculated.", "Aligned by the mean electrostatic potential, HSE06's valence-band top lies 0.37 eV below r²SCAN+rVV10's, and its conduction-band bottom 0.52 eV above r²SCAN+rVV10's, whose gap is 3.96 eV with the supercell's settings. Unless it is said below, a deep level stays put while those edges move, so its depth changes by that edge's shift.", "At a charge of +1, its 2 nearest N (at first 1.32 Å away) move by 0.2 to 0.5 Å inwards, and two N have formed a bond of 1.54 Å. At a charge of 0, with one unpaired electron and 66% of the atoms' spin on one N and one C, its 2 nearest N (at first 1.32 Å away) move by 0.2 to 0.5 Å inwards, and two N have formed a bond of 1.38 Å. At a charge of −1, its 2 nearest N (at first 1.32 Å away) move by 0.2 to 0.5 Å inwards, and two N have formed a bond of 1.39 Å.", "By these energies the crystal can't form from H₂, N₂ and O₂ at 1000 K and 1 bar (−0.71 eV for H, −1.03 eV for N and −1.10 eV for O), so, of the growths that its competing phases allow, the one that needs the least of those gases is taken, whether or not it is the best. These energies put the crystal 201 meV per atom above its competing phases of other formulas, so it is taken as level with them, which narrows the chemical potentials' range or fixes them.", "At a charge of −1 the defect can capture a hole from the valence-band top, which frees 3.02 eV. The atoms then move, by 3.1 amu^½ Å in mass-weighted distance, and give 0.62 eV to phonons, so the emission peaks at 2.40 eV. Of that relaxation, 0.25 eV is the correction for the cell's size, mostly for the ions' polarisation beyond it. The motion and its forces are only those within the cell. By the forces that set off that motion, the phonons' mean energy is 119 meV, and so the Huang–Rhys factor is 5.2. That makes the band 0.64 eV wide at half its height in the cold, and 0.65 eV at 300 K. The two states' parabolas cross 2.3 eV up, which is the classical barrier to capture without light. Any error in HSE06's gap passes into these energies. Stiff modes rule the phonons' mean energy, and far softer ones the atoms' motion, so that Huang–Rhys factor can't be trusted. The hole is taken from its band's edge, though by this method it first traps itself in this crystal, by 0.39 eV, which would lower the zero-phonon line by as much. In our tests in GaN, this method's emission peaks were 0.15 to 0.9 eV too low.", "No growth is in equilibrium with so unstable a crystal. Its own atoms' chemical potentials are on average 0.20 eV higher than those that are used, and one element's may be many times that, which would shift the formation energies, but not the levels.", "HSE06 often makes so wide a gap too narrow, by a few tenths of an eV or, in the widest, by over 2 eV, so levels may lie further from one edge or both than is given, and one just inside the true gap may be missed. The edges' error also passes into the formation energies of charged states, and of those with a shallow or localised carrier."]}, "run_times": {"this_property": ["Our DFT code, r²SCAN single point, 2 runs (68 atoms): 10 s (18 k-points) and 26 s (72 k-points) on 16 vCPUs (AMD EPYC).", "Our DFT code, r²SCAN single point with band energies, 3 runs (68 atoms): from 19 s (32 k-points, bands at 4 k-points) to 34 s (18 k-points, bands at 70 k-points) on 16 vCPUs, summing to 84 s.", "Our DFT code, HSE06 single point with band energies (68 atoms, 12 k-points, bands at 1 k-point): 3.1 min on 32 vCPUs (Intel Xeon).", "Our DFT code, r²SCAN DFPT Γ-point phonons, permittivity and Born charges with their ground state (68 atoms, 18 k-points, further k-points of its own for the field's response): 3.7 min on 16 vCPUs (AMD EPYC).", "pydefect, finite-size charge corrections, 16 runs: 2 to 4 s each on 4 vCPUs, summing to 48 s.", "Its runs, timed or not, include those on the perfect crystal, and any on an element, but not those behind its hull of competing phases."]}}